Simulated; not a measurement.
{"formula": "Rb2Te5", "space_group": "C2/m", "property": "orbital make-up of the electronic states", "method": {"name": "r²SCAN+rVV10, with Löwdin's projections of the states", "program": "our DFT code", "known_error": "In our tests on 61 crystals, our DFT code and VASP agreed within 0.05 eV on a centre and 1 point on a share nine times in ten, but another choice of orbitals often changes a share by 10 to 60% of itself, and typically moves a centre by 0.1 eV, or by 0.3 for an early metal's d and 0.7 for a metal's p."}, "notes": ["Our DFT code projects the states on free atoms' orbitals, made orthogonal by Löwdin's method, and our own script averages over energy, so counts and shares are approximate.", "A shell's centre is the mean energy of the middle 80% of its filled states, over all its element's atoms, and its marks are the means around their 10% and 90% points. Its count includes its share of the bonds, so a formally empty shell has one too.", "Energies are from the valence-band top, and states are counted down to −17 eV. A shell may have gaps between its marks, so its centre is a mean and needn't be a level. Weight in a distant band can pull a mark far out, and the centre too.", "The shares of the highest filled and the lowest empty state are means over any states that are degenerate with them. Those within 0.3 eV can differ, since a flatter band nearby can outweigh that state.", "The rest of the states lies in shells that aren't named, such as most elements' outer s, or in no orbital, as between the atoms. Most metals' empty p shells aren't projected on, so their neighbours' counts and shares take in part of that weight.", "These states are calculated without spin–orbit coupling, which would split Rb 4p and Te 5p."], "caution": "The crystal's structure or ground state is in some doubt; see the notes after the results.", "values": {"filled_shells": {"Rb 4p": {"electrons_per_atom": 6.0, "centre_eV": -11.51, "lower_mark_eV": -11.7, "upper_mark_eV": -11.3}, "Te 5s": {"electrons_per_atom": 1.9, "centre_eV": -11.05, "lower_mark_eV": -12.8, "upper_mark_eV": -7.4}, "Te 5p": {"electrons_per_atom": 4.3, "centre_eV": -2.58, "lower_mark_eV": -5.5, "upper_mark_eV": -0.8}}, "shares_within_0.3_eV_of_the_valence_band_top_percent": {"Te 5p": 97, "Te 5s": 1, "the rest": 2}, "shares_within_0.3_eV_of_the_conduction_band_bottom_percent": {"Te 5p": 86, "Te 5s": 10, "the rest": 4}, "shares_of_the_highest_filled_state_percent": {"Te 5p": 99, "the rest": 1}, "shares_of_the_lowest_empty_state_percent": {"Te 5p": 85, "Te 5s": 12, "the rest": 3}}, "structure": {"cell": {"a": 11.613, "b": 9.101, "c": 5.776, "beta": 116.96}, "sites": [["Rb", "4i", 0.3169, 0, 0.6438], ["Te", "2a", 0, 0, 0], ["Te", "8j", 0.093, 0.2415, 0.7596]], "relaxed_in": "r²SCAN+rVV10", "starting_structure": "a calculated one from the Materials Project"}, "ground_state": {"method": "r²SCAN+rVV10", "program": "our DFT code", "energy_above_hull_meV_per_atom": 0, "magnetic_order": "none"}, "notes_on_the_results": {"notes": ["The highest energy at which Rb 4p holds most of the states is −11.17 eV, with no empty range between that and the next filled states.", "The remaining notes are on the crystal's structure and ground state.", "In r²SCAN+rVV10, a gap as narrow as this crystal's is often half the real one, or less."]}, "run_times": {"this_property": ["Our DFT code, r²SCAN+rVV10 single point with density of states (7 atoms, 150 k-points, 704-point k-mesh for the density of states): 26 s on 16 vCPUs (AMD EPYC)."]}}